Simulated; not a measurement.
{"formula": "CoIr3", "space_group": "P6_3/mmc", "property": "Mössbauer parameters", "of": {"nucleus": "193Ir"}, "method": {"name": "r²SCAN", "program": "dft", "known_error": "These runs use the DFT code's usual PAW data, as the ground state did."}, "notes": ["The hyperfine field rests on the calculated magnetic order, leaves out its orbital and dipolar parts, which can be as large, and isn't given as a value. It has hardly been tested at this nucleus, and may be several times off.", "Spin–orbit coupling is left out, which can move the gradients at and beside Ir. In our tests it moved some heavy elements' by next to nothing, and Bi's in Bi₂Se₃ by over half.", "The gradients are those of the magnetic state, whose order, uneven filling of the orbitals or slight distortion can give a site a gradient or an asymmetry that the structure's symmetry forbids.", "The remaining notes are on the crystal's structure and ground state.", "r²SCAN puts the magnetic metals Cr, Fe and Co too low in energy beside many of their compounds, so one that has been made can seem unstable, most of all where that element is among its competing phases.", "r²SCAN can give a metal moments that are too large, or that the real one lacks, and can choose the wrong order."], "caution": "The crystal's structure or ground state is in some doubt; see the notes after the results.", "structure": {"cell": {"a": 5.386, "c": 4.324}, "sites": [["Co", "2c", "1/3", "2/3", 0.25], ["Ir", "6h", 0.8311, 0.6622, 0.25]], "relaxed_in": "r²SCAN", "starting_structure": "a calculated one from the Alexandria database"}, "values": {"sites": {"Ir": {"isomer_shift_mm_per_s": 0.23, "quadrupole_splitting_mm_per_s": 0.26, "Vzz_1e21_V_per_m2": 1.61, "asymmetry": 0.45, "Vzz_axis": "at right angles to c (towards a neighbouring Co)", "contact_hyperfine_field_T": null}}}, "ground_state": {"method": "r²SCAN", "program": "dft", "energy_above_hull_meV_per_atom": 46, "magnetic_order": "ferromagnetic"}, "notes_on_the_results": {"notes": ["The parameters are for atoms at rest. Velocities are for the γ ray of 73 keV. The splitting has the sign of eQVzz, for the ground level's tabulated quadrupole moment Q of +751 mb (Stone, IAEA, INDC(NDS)-0833, 2021).", "At Ir the calculation gives a contact hyperfine field of −61.0 T, counted as positive along the crystal's net spin moment.", "By Löwdin's projections in the DFT code, Ir's d orbitals hold 7.93 electrons, and dxy + dx²−y² − (dxz + dyz)/2 − dz² is −0.03, with z along the axis of Vzz. These counts move charge from anions to cations, so they compare only between sites with like neighbours, and to about 0.03 electron. A positive imbalance makes Vzz more positive, but uneven p orbitals, which aren't counted, often outweigh it.", "The isomer shift is against Ir metal, from the density at the nucleus by a straight line that is fitted to the measured shifts of 7 sites. So few sites make the known error itself unsure, and five of them are complex ions, which we calculated in salts of our own choice.", "The remaining notes are on the crystal's structure and ground state.", "Another structure of this formula, one built by analogy with a form of NiIr₃, in space group I4/mmm, lies 43 meV per atom below the crystal."]}, "run_times": {"this_property": ["r²SCAN single point with electric field gradients (8 atoms, 4,275 k-points, spin-polarised): 47 s on 16 vCPUs (Intel Xeon).", "r²SCAN single point with electric field gradients on a coarser k-mesh as a check (8 atoms, 2,160 k-points, spin-polarised): 3.9 min on 4 vCPUs (Intel Xeon).", "r²SCAN single point (8 atoms, 972 k-points, spin-polarised): 2.1 min on 4 vCPUs (Intel Xeon).", "Together these used 37 vCPU-minutes."]}}